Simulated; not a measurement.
{"formula": "Zn2TeSe", "space_group": "I-42d", "property": "point defect", "of": {"defect": "N on Te's site"}, "method": {"name": "HSE06 supercell at one k-point, with the atoms held where r²SCAN+rVV10 left them after a search in PBEsol, and corrected for its size", "program": "VASP 6.6.1, with our DFT code for the band gap and the permittivities, and pydefect 0.10.1 for the correction", "known_error": "Only two deep acceptors' levels were checked, which were 0.06 and 0.13 eV deeper than measured."}, "notes": ["Charges from +1 to −1 were calculated, in a supercell of 48 atoms whose images lie 11.0 Å apart. There, at one mean-value k-point, away from Γ, VASP relaxed eight defect structures with PBEsol, and then, with r²SCAN+rVV10, the best at each charge that the defect held. A relaxation stops, often at its first step in the second functional, once it is predicted to gain under 4 meV more in the first or 8 meV in the second, and that gain is counted. One that runs out of steps may have up to 50 meV left. The size correction (after Kumagai and Oba) uses a static permittivity of 10.0.", "Only the nearest neighbours are listed, so longer bonds may be left out.", "A shallow level's depth isn't the hybrid's own, since the model takes its mass and permittivity from the study in r²SCAN.", "The remaining notes are on the crystal's structure and ground state.", "The gap in r²SCAN+rVV10 is typically 20 to 30% too narrow, by our tests.", "With spin–orbit coupling a gap in r²SCAN+rVV10 is usually too narrow, so it needn't be nearer the real one than the gap without."], "caution": "Some of these results are doubtful; see the notes after them.", "structure": {"cell": {"a": 5.861, "c": 11.712}, "sites": [["Zn", "8d", 0.274, 0.25, 0.125], ["Te", "4a", 0, 0, 0], ["Se", "4b", 0, 0, 0.5]], "relaxed_in": "r²SCAN+rVV10", "starting_structure": "a calculated one from the Alexandria database"}, "values": {"host_band_gap_eV": 2.28, "stable_charges": [0, -1], "transition_levels": [{"charges": "0/-1", "above_valence_band_eV": 0.06, "below_conduction_band_eV": 2.23, "kind": "shallow acceptor"}]}, "ground_state": {"method": "r²SCAN+rVV10", "program": "our DFT code", "energy_above_hull_meV_per_atom": 14, "magnetic_order": "none"}, "notes_on_the_results": {"notes": ["VASP then ran HSE06 on two of the defect's structures and on the perfect cell, with the atoms held. Those are the states that were stable in r²SCAN or might become so, and the hybrid hasn't tested any other charge. The valence-band top is the perfect cell's highest level, moved by r²SCAN's step from its k-point to the true top, and the gap of 2.3 eV is HSE06's by our DFT code. These values leave out spin–orbit coupling, which narrows the ground state's gap by 0.19 eV.", "As the Fermi level rises through the gap, the defect's charge goes from 0 to −1. (0/−1) is shallow: no deeper state of its hole was found, and a hydrogen-like model with a calculated band mass of 0.4 free-electron masses binds it by roughly 0.055 eV. No positive state was found to be stable in the gap.", "Counting from the valence-band top, the study from r²SCAN+rVV10's energies, in the same gap, has (0/−1) shallow, about 0.055 eV from the valence-band top by a hydrogen-like model.", "At a charge of −1, it has 4 Zn at 1.98 Å, where Te had 4 Zn at 2.62 Å.", "In HSE06 some of the charge is in a band at a charge of 0, so that state is left out.", "These further numbers aren't settled. A state at a charge of 0 isn't counted, since some of the charge is in a band. If it is counted, then by HSE06's own states, at 0 and −1, (0/−1) lies 0.11 eV above the valence-band top. The energy of so spread a hole depends on the cell. At its one k-point, the perfect crystal's highest filled level lies 0.17 eV below the valence-band top, and the hole gains up to 0.11 eV by exchange with itself.", "The remaining notes are on the crystal's structure and ground state.", "An estimate puts this formula's other structure higher. It rests on a stored DFT result in our DFT code's r²SCAN, shifted by a fit to the scale of our DFT code's r²SCAN+rVV10. Only the shift depends on a structure that a learned potential relaxed."]}, "run_times": {"this_property": ["Our DFT code, r²SCAN single point, 2 runs (8 atoms): 8 s (75 k-points) and 12 s (200 k-points) on 4 vCPUs (AMD EPYC).", "Our DFT code, r²SCAN single point with band energies, 3 runs (8 atoms): from 9 s (75 k-points, bands at 13 k-points) to 35 s (75 k-points, bands at 49 k-points) on 4 vCPUs, summing to 61 s.", "Our DFT code, HSE06 single point with band energies (8 atoms, 75 k-points, bands at 1 k-point): 37 s on 16 vCPUs (AMD EPYC).", "Our DFT code, r²SCAN DFPT Γ-point phonons, permittivity and Born charges with their ground state (8 atoms, 75 k-points, 7×7×7 k-mesh for the density and further k-points of its own for the field's response): 44 s on 16 vCPUs (AMD EPYC).", "pydefect, finite-size charge corrections, 8 runs: 2 to 3 s each on 4 vCPUs, summing to 19 s.", "Its runs, timed or not, include those on the perfect crystal, and the semilocal search for the defect's structures."]}}